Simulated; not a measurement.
{"formula": "CaFe2Si3", "space_group": "Cmcm", "property": "magnetocrystalline anisotropy and orbital moments", "method": {"name": "r²SCAN with spin–orbit coupling, in the projected form, by second variation, summed by tetrahedra, without the spins' canting", "program": "dft", "known_error": "On 20 ferromagnetic metals in our tests, given their measured structures and orders, it had the measured easy direction for 16 and the anisotropy constant within a factor of two for 10, but another order can reverse its sign. r²SCAN has no unique form for spins that can tilt. On 60 random magnets with small cells, in the DFT code but with smearing, older PAW data and coarser k-meshes, the spin–orbit part in its multicollinear form, which we trust less, differed from the projected form's by a median of 21%, and had the other sign for 6."}, "notes": ["The anisotropy is for 0 K, and includes the dipolar energy. We haven't tested the orbital moments against measurements.", "The remaining notes are on the crystal's structure and ground state.", "r²SCAN puts the magnetic metals Cr, Fe and Co too low in energy beside many of their compounds, so one that has been made can seem unstable, most of all where that element is among its competing phases.", "r²SCAN can give a metal moments that are too large, or that the real one lacks, and can choose the wrong order."], "structure": {"cell": {"a": 9.654, "b": 7.421, "c": 4.927}, "sites": [["Ca", "4c", 0, 0.1597, 0.25], ["Fe", "8e", 0.3008, 0, 0], ["Si", "4c", 0, 0.5741, 0.25], ["Si", "8g", 0.1929, 0.7771, 0.25]], "relaxed_in": "r²SCAN", "starting_structure": "a calculated one from the Alexandria database"}, "values": {"anisotropy_constant_MJ_per_m3": 0.058, "anisotropy_energy_meV_per_magnetic_atom": 0.016, "easy_axis": "a", "hard_axis": "c", "direction_is_clear_of_the_k_point_error": false, "orbital_moments_μB": {"spins along a": {"Fe": 0.038}, "spins along b": {"Fe": 0.038}}}, "ground_state": {"method": "r²SCAN", "program": "dft", "energy_above_hull_meV_per_atom": 21, "magnetic_order": "antiferromagnetic"}, "notes_on_the_results": {"notes": ["In the calculated order, spins are parallel out to 2.46 Å, and opposed in all of the Fe–Fe pairs at 3.84 Å and in all at 4.56 Å. The real crystal's pattern can be another.", "Spin–orbit coupling is added to the collinear state by second variation. In r²SCAN the spin moments within atomic spheres are Fe ±1.55 μB.", "The easiest direction comes out as a. Spins along b cost 0.0161 meV per magnetic atom more, and along c, the hardest, 0.1587. The barrier between the first two is K = 0.058 MJ/m³, to within about 0.053 from the k-points and how they are summed. K is too near its error, so which direction is easier isn't settled.", "In meV per magnetic atom, the energy along b less that along a is made of +0.0160 from spin–orbit coupling in second variation with smearing, −0.0037 from removing the smearing and +0.0038 from the dipolar fields between the atoms (without a sample's shape). Half the change in each element's spin–orbit energy is Ca −0.0001, Fe +0.0139, Si +0.0019. That splits what two elements cause together equally between them, and would add up to the first part if second order were exact.", "Orbital moments are means over a site's atoms, projected on orthogonalised (Löwdin) atomic orbitals, in second variation, and positive where parallel to the atom's spin.", "The dipolar part is summed over the spin density of the run without spin–orbit coupling. It leaves out each atom's field on itself, taking an atom to be all the points that lie nearest to it. With touching spheres as the atoms, it would be +0.0040 meV per magnetic atom, in place of +0.0038.", "In its projected form, r²SCAN sees the spin density only along the direction that is being tested, so a tilt of the spins away from that direction has no exchange field. Symmetry lets the spins cant when they lie along some of these directions. The projected form leaves out the energy of that canting, which can exceed the whole anisotropy, and reverse its sign.", "The finest k-mesh has 5,832 points. The directions' energies are summed on it by tetrahedra, which have no smearing but converge more slowly with the k-mesh. The density, the spin and orbital moments and the elements' shares have a Gaussian smearing of 0.1 eV. The PAW data and the cutoff, of 561 eV, are the defaults of the DFT code."]}, "run_times": {"this_property": ["r²SCAN single point (12 atoms, 216 k-points, spin-polarised): 51 s on 4 vCPUs (Intel Xeon).", "NumPy and SciPy, dipolar sum over the spin density: 9 s on 4 vCPUs (Intel Xeon).", "r²SCAN single point with force-theorem magnetic anisotropy, continued from the converged state, 2 runs (12 atoms, 216 k-points, spin-polarised): 7.7 min (1,728-point k-mesh for the non-self-consistent bands) and 19 min (5,832-point k-mesh for the non-self-consistent bands) on 4 vCPUs (Intel Xeon).", "Together these used 1.9 vCPU-hours."]}}